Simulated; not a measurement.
{"material": "amorphous SiO₂/largely crystalline HfO₂ with an oxide layer of Li, at 3.6×10¹⁴ cations/cm²", "family": "thinner and thicker dipole layers between amorphous silica and largely crystalline hafnia", "design": {"dopant": "Li", "codopant": null, "share": 50, "cations": 4}, "added_cations_1e14_per_cm2": {"Li": 3.63}, "method": "Learned potentials made this structure. NEP89 quenched the two films, and PET-MAD relaxed them, and then, with every mass set to 25 u, melted the middle of the stack at 5000 K, held it at 3200 K for 4.5 ps, cooled it to 1400 K in 9 ps and then to 100 K, and relaxed it. r²SCAN at 500 eV (PAW, Γ point, dipole correction) then relaxed it for up to 12 steps, towards 0.12 eV/Å. Atoms tagged 0 stayed where the potentials put them, and those tagged 2 moved as one body. The undoped stacks' and crystalline oxides' values were calculated beforehand in the DFT code, with the same PAW files. A threshold shift is the vacuum step of a blank, which is the same stack with a layer of HfO₂, less this stack's. The blank's layer has as many cations as this one. What HSE06 adds to the blank is taken from a blank with eight. No cell was tested for whether bonds still join the silica to the hafnia.", "check_against_measurements": "At this dose the method failed its check. With La, Al and Y, mean shifts from the blank were 0.165 V off, where predicting no shift gives 0.166, though the three came out in the measured order. From the stack with no layer, which wasn't the check's zero, they were 0.05 V off. The measured values were interpolated or scaled from other doses, and the other elements and quantities are unchecked at this one. No measured shift was compared for Li.", "limits": "There is no silicon channel, gate metal or fixed charge, and the layer was put at the interface by hand. The potentials have no explicit long-range electrostatics. PET-MAD's energies favour large dipoles more than r²SCAN's do, so it probably exaggerates differences between layers. The slab's free faces can set its gap. The melt's height is fixed by an assumed volume for each oxide, which the added thickness mostly repeats.", "note": "This is one small glass. Its step scatters from glass to glass by 0.6 to 1.2 V, depending on the layer, so only the mean of many is a prediction. A state's shares are as the DFT code divides it among the atoms, and another division would give other shares.", "zero_of_the_shifts": "The blank only adds HfO₂ to HfO₂, which should shift nothing, yet its vacuum step lies 0.21 ± 0.05 V from that of the stack with no layer, for an unknown cause. So the zero of these shifts is unsure by about that much, and those from the blank were mostly more negative than the measured ones.", "threshold_shift_of_all_cells_V": {"mean": -0.721, "standard_error": 0.085, "cells": 127, "mean_from_the_stack_with_no_layer": -0.509}, "r2SCAN": {"vacuum_step_hafnia_less_silica_eV": -1.096, "slab_gap_eV": 3.99, "highest_filled_state_shares": {"O": 0.92, "Si": 0.05, "Hf": 0.0, "Li": 0.02}, "lowest_empty_state_shares": {"O": 0.42, "Si": 0.0, "Hf": 0.58, "Li": 0.0}, "threshold_shift_V": -0.176, "largest_force_left_eV_per_angstrom": 0.103, "dopants": {"Li": {"effective_coordination_number": 3.0, "oxygen_bond_angstrom": 1.937, "share_of_its_oxygens_on_Si": 0.75, "share_of_its_oxygens_on_Hf": 0.58}}, "Si_O_Si_bridges": 42, "oxygens_on_one_Si": 12, "O_O_bonds": 0}, "structure_from_the_learned_potentials": {"cell_angstrom": [10.5, 10.5, 27.0], "elements": "O Si O O O Si Si Si Si O O Si O O O O Si O O O O O O Si O Si O O O O O Si O O O O Si O O Si O O Si O Si Si O O O Si Si Si Si O Si Si O Si O O O Si Si O O O O O O O O O O Hf O O O Hf Hf Hf O O O Hf O O O O Hf Hf Hf Hf O Hf Hf O O O O O Hf Hf O O O Hf Hf Hf O O O O O O O Hf O O O O O O O Hf O O Hf Hf Hf O O Hf O O O O Hf O O O O O O Hf O Li Li Li O Li", "tags": "100111011111110000011000110101110111101010111000010100011101000001110001222211122121211111112122112221212221222211121112211212122111221122112212111111", "positions_angstrom": [[2.029, 9.815, 12.153], [4.524, 10.298, 5.873], [1.972, 4.996, 6.419], [3.321, 10.491, 9.841], [2.223, 4.994, 10.797], [3.736, 2.343, 12.837], [3.104, 3.962, 6.99], [9.949, 4.808, 13.767], [5.694, 7.367, 10.097], [9.445, 6.375, 10.323], [9.011, 6.062, 13.385], [0.685, 8.84, 12.038], [3.882, 1.367, 14.099], [7.185, 4.366, 10.956], [4.598, 0.019, 7.511], [3.506, 0.895, 5.21], [0.924, 6.164, 6.885], [7.426, 4.479, 6.267], [9.435, 8.549, 8.583], [9.054, 3.479, 13.833], [9.534, 1.909, 11.822], [1.912, 10.171, 6.815], [0.801, 6.593, 8.454], [9.848, 1.529, 6.218], [0.52, 8.034, 13.402], [5.841, 4.424, 14.998], [3.828, 8.836, 5.649], [10.334, 1.218, 14.327], [4.62, 3.964, 6.323], [3.065, 3.762, 13.129], [4.655, 4.311, 10.899], [10.296, 7.421, 9.483], [3.237, 8.404, 8.168], [5.388, 2.507, 12.435], [6.948, 5.147, 15.964], [4.36, 4.695, 15.596], [2.276, 0.425, 10.961], [7.57, 10.186, 7.467], [0.838, 0.764, 10.291], [2.565, 8.672, 6.694], [9.872, 9.813, 11.917], [9.697, 3.078, 6.624], [9.185, 1.913, 13.421], [6.293, 7.369, 11.617], [5.867, 4.016, 11.918], [2.15, 1.126, 6.093], [9.974, 0.565, 7.531], [9.91, 5.659, 6.501], [6.497, 2.114, 6.854], [3.616, 5.126, 9.946], [7.138, 0.727, 6.283], [9.845, 0.602, 10.938], [8.919, 4.444, 6.972], [8.658, 4.427, 8.591], [4.135, 9.626, 8.796], [7.271, 4.915, 9.364], [5.41, 8.867, 9.518], [2.214, 5.016, 12.483], [6.092, 4.233, 8.469], [0.809, 8.147, 10.57], [2.488, 2.455, 6.989], [8.942, 10.105, 8.349], [6.124, 3.7, 6.925], [1.508, 7.546, 6.211], [8.492, 1.073, 5.438], [4.269, 6.598, 9.929], [8.752, 0.353, 9.779], [6.855, 6.493, 9.317], [3.309, 4.565, 8.455], [6.03, 0.002, 5.338], [0.724, 1.404, 5.361], [2.899, 1.737, 11.616], [3.509, 2.848, 19.972], [5.259, 3.965, 20.253], [0.012, 5.375, 19.771], [5.252, 5.336, 21.722], [3.06, 6.821, 16.59], [6.967, 10.034, 17.482], [7.053, 6.095, 17.727], [7.012, 1.382, 21.363], [7.01, 0.125, 19.781], [6.232, 10.002, 15.605], [1.758, 0.086, 21.735], [5.944, 0.897, 14.235], [7.007, 8.099, 19.964], [5.091, 9.343, 18.152], [1.864, 9.21, 18.185], [0.611, 4.598, 12.637], [4.722, 8.037, 16.525], [3.28, 0.18, 17.606], [10.411, 4.743, 17.238], [10.314, 1.107, 16.281], [3.498, 5.376, 19.771], [6.815, 2.718, 17.311], [8.763, 3.964, 20.256], [8.756, 5.339, 21.723], [8.229, 1.194, 17.037], [5.426, 4.015, 18.116], [8.765, 0.086, 21.733], [5.26, 0.087, 21.736], [5.257, 9.217, 20.263], [3.65, 5.178, 17.5], [3.506, 0.124, 19.779], [1.685, 1.121, 16.977], [0.012, 2.849, 19.974], [3.503, 6.627, 21.357], [1.76, 3.966, 20.26], [0.028, 8.506, 17.686], [0.011, 0.126, 19.775], [0.006, 8.1, 19.967], [5.263, 2.529, 21.782], [1.752, 7.779, 21.786], [8.506, 4.305, 18.068], [8.096, 8.37, 14.164], [3.526, 9.615, 16.002], [3.511, 1.38, 21.363], [5.115, 7.376, 14.696], [9.772, 6.791, 17.028], [6.216, 2.834, 15.336], [1.762, 2.529, 21.79], [5.257, 7.776, 21.785], [6.033, 4.757, 13.38], [10.336, 9.303, 15.934], [7.004, 6.629, 21.352], [10.201, 3.015, 16.459], [7.002, 5.375, 19.767], [6.296, 8.254, 13.425], [8.758, 9.217, 20.259], [0.012, 1.378, 21.363], [6.969, 7.929, 16.986], [2.712, 6.349, 13.083], [9.703, 7.508, 14.746], [7.014, 2.85, 19.969], [8.753, 7.779, 21.784], [5.142, 6.526, 17.939], [1.778, 4.417, 17.979], [1.755, 9.217, 20.26], [3.505, 8.1, 19.972], [5.545, 1.271, 17.577], [7.781, 1.199, 13.646], [1.756, 5.337, 21.733], [8.761, 2.53, 21.79], [8.808, 9.305, 18.207], [0.005, 6.631, 21.356], [0.057, 5.364, 15.189], [3.489, 6.269, 14.669], [8.214, 6.361, 11.691], [0.18, 4.954, 10.638], [5.524, 9.952, 12.963], [2.975, 10.142, 14.223]]}, "structure_after_r2SCAN": {"cell_angstrom": [10.5, 10.5, 27.0], "elements": "O Si O O O Si Si Si Si O O Si O O O O Si O O O O O O Si O Si O O O O O Si O O O O Si O O Si O O Si O Si Si O O O Si Si Si Si O Si Si O Si O O O Si Si O O O O O O O O O O Hf O O O Hf Hf Hf O O O Hf O O O O Hf Hf Hf Hf O Hf Hf O O O O O Hf Hf O O O Hf Hf Hf O O O O O O O Hf O O O O O O O Hf O O Hf Hf Hf O O Hf O O O O Hf O O O O O O Hf O Li Li Li O Li", "tags": "100111011111110000011000110101110111101010111000010100011101000001110001222211122121211111112122112221212221222211121112211212122111221122112212111111", "positions_angstrom": [[2.016, 9.96, 12.097], [4.524, 10.298, 5.873], [1.972, 4.996, 6.419], [3.331, 10.518, 9.826], [2.146, 5.126, 10.688], [3.607, 2.552, 12.727], [3.104, 3.962, 6.99], [9.837, 5.089, 13.64], [5.695, 7.412, 10.02], [9.42, 6.403, 10.286], [8.873, 6.331, 13.292], [0.681, 8.964, 12.001], [3.747, 1.578, 13.988], [7.154, 4.446, 10.92], [4.598, 0.019, 7.511], [3.506, 0.895, 5.21], [0.924, 6.164, 6.885], [7.426, 4.479, 6.267], [9.435, 8.549, 8.583], [8.955, 3.748, 13.633], [9.524, 2.08, 11.671], [1.912, 10.171, 6.815], [0.801, 6.593, 8.454], [9.848, 1.529, 6.218], [0.497, 8.201, 13.384], [5.718, 4.7, 14.853], [3.828, 8.836, 5.649], [10.215, 1.501, 14.196], [4.62, 3.964, 6.323], [2.91, 3.954, 13.02], [4.6, 4.434, 10.836], [10.302, 7.442, 9.48], [3.237, 8.404, 8.168], [5.275, 2.696, 12.38], [6.83, 5.437, 15.793], [4.236, 4.998, 15.416], [2.262, 0.545, 10.881], [7.57, 10.186, 7.467], [0.827, 0.847, 10.187], [2.565, 8.672, 6.694], [9.892, 9.966, 11.88], [9.697, 3.078, 6.624], [9.09, 2.177, 13.252], [6.284, 7.477, 11.532], [5.81, 4.174, 11.846], [2.15, 1.126, 6.093], [9.974, 0.565, 7.531], [9.91, 5.659, 6.501], [6.497, 2.114, 6.854], [3.563, 5.232, 9.891], [7.138, 0.727, 6.283], [9.842, 0.72, 10.866], [8.919, 4.444, 6.972], [8.658, 4.427, 8.591], [4.135, 9.626, 8.796], [7.268, 4.949, 9.331], [5.446, 8.914, 9.459], [2.117, 5.237, 12.358], [6.092, 4.233, 8.469], [0.784, 8.208, 10.563], [2.488, 2.455, 6.989], [8.942, 10.105, 8.349], [6.124, 3.7, 6.925], [1.508, 7.546, 6.211], [8.492, 1.073, 5.438], [4.254, 6.685, 9.847], [8.725, 0.385, 9.754], [6.845, 6.525, 9.244], [3.309, 4.565, 8.455], [6.03, 0.002, 5.338], [0.724, 1.404, 5.361], [2.843, 1.909, 11.475], [3.373, 3.231, 19.767], [5.123, 4.348, 20.048], [-0.123, 5.758, 19.566], [5.117, 5.719, 21.517], [2.94, 7.146, 16.385], [6.843, 10.348, 17.28], [6.971, 6.43, 17.524], [6.876, 1.765, 21.158], [6.874, 0.508, 19.576], [6.106, 10.263, 15.416], [1.622, 0.468, 21.53], [5.832, 1.163, 14.053], [6.871, 8.482, 19.759], [4.967, 9.662, 17.953], [1.719, 9.544, 17.985], [0.508, 4.882, 12.523], [4.616, 8.357, 16.32], [3.161, 0.506, 17.391], [10.288, 5.036, 17.069], [10.182, 1.396, 16.143], [3.362, 5.759, 19.567], [6.669, 3.028, 17.158], [8.627, 4.346, 20.051], [8.62, 5.721, 21.518], [8.082, 1.516, 16.854], [5.269, 4.327, 17.925], [8.629, 0.469, 21.528], [5.124, 0.469, 21.531], [5.121, 9.599, 20.058], [3.53, 5.516, 17.304], [3.37, 0.507, 19.574], [1.565, 1.449, 16.788], [-0.124, 3.232, 19.769], [3.367, 7.01, 21.152], [1.624, 4.349, 20.055], [-0.1, 8.793, 17.512], [-0.125, 0.509, 19.57], [-0.13, 8.483, 19.762], [5.127, 2.912, 21.578], [1.616, 8.162, 21.582], [8.375, 4.639, 17.887], [8.013, 8.709, 13.949], [3.394, 9.908, 15.814], [3.375, 1.762, 21.158], [5.027, 7.662, 14.508], [9.576, 7.091, 16.857], [6.074, 3.111, 15.18], [1.626, 2.911, 21.585], [5.122, 8.159, 21.58], [5.934, 4.994, 13.246], [10.204, 9.59, 15.768], [6.869, 7.012, 21.147], [10.068, 3.302, 16.323], [6.866, 5.758, 19.562], [6.211, 8.532, 13.244], [8.622, 9.6, 20.054], [-0.124, 1.76, 21.158], [6.88, 8.257, 16.784], [2.676, 6.581, 12.872], [9.545, 7.8, 14.634], [6.878, 3.233, 19.764], [8.617, 8.162, 21.579], [5.052, 6.835, 17.706], [1.655, 4.755, 17.803], [1.62, 9.6, 20.055], [3.369, 8.482, 19.768], [5.396, 1.576, 17.37], [7.664, 1.5, 13.446], [1.62, 5.72, 21.528], [8.625, 2.912, 21.585], [8.706, 9.659, 18.003], [-0.13, 7.014, 21.152], [-0.042, 5.623, 15.057], [3.398, 6.575, 14.488], [8.132, 6.543, 11.595], [0.084, 4.934, 10.55], [5.45, 10.225, 12.755], [2.831, 10.365, 14.052]]}, "run_times": ["melt and quench of 2 cells with the learned potential PET-MAD, 64 runs (150 atoms): 2,123 to 4,184 s each on 4 vCPUs (AMD EPYC, Intel Xeon).", "r²SCAN relaxation, 127 runs (150 atoms): 63 to 584 s each on 16 vCPUs (AMD EPYC, Intel Xeon).", "HSE06 single point, 4 runs (150 atoms): 293 to 664 s each on 16 vCPUs (AMD EPYC)."]}